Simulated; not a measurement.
{"formula": "Ti5VPd4", "space_group": "P4/mmm", "property": "magnetic ground state among collinear orders", "method": {"name": "r²SCAN", "program": "dft", "known_error": "On metals with no moment on V to Ni or in an f shell in our tests, it told rightly whether a magnet has a net moment or is an antiferromagnet in 4 of 7, gave moments to 7 of 18 that have no magnetic order, and made weak magnets' moments several times too large. Its competing phases and elements may have used any of our builds. Put on one zero, their energies agreed within 0.13 meV per atom in nine of ten, but about one magnetic run in fifty ended in another state."}, "notes": ["The moments are spins alone, and a site's is that within a sphere whose radius is about 0.4 of its atom's shortest bond.", "A label such as Ti1 counts that element's sites, in the structure's order.", "The polarisation is averaged over about 0.1 eV.", "r²SCAN can give a metal moments that are too large, or that the real one lacks, and can choose the wrong order."], "caution": "Some of these results are doubtful; see the notes after them.", "structure": {"cell": {"a": 2.903, "c": 18.301}, "sites": [["Ti", "1a", 0, 0, 0], ["Ti", "2g", 0, 0, 0.2048], ["Ti", "2g", 0, 0, 0.4074], ["V", "1d", 0.5, 0.5, 0.5], ["Pd", "2h", 0.5, 0.5, 0.1013], ["Pd", "2h", 0.5, 0.5, 0.3086]], "relaxed_in": "r²SCAN", "starting_structure": "a calculated one from the Alexandria database"}, "values": {"magnetic_order": "ferrimagnetic", "kind_of_order_is_decided_in_this_method": false, "net_moment_μB_per_formula_unit": 1.06, "magnetisation_T": 0.08, "site_moments_μB": {"Ti1": -0.62, "Ti2": 0.7, "V": 0.08}, "spin_polarisation_at_fermi_level_percent": 5, "list_of_orders": [{"order": "the ground state's order (spins opposed in none of the Ti1–Ti1 pairs at 2.90 Å, all of the Ti1–Ti2 pairs at 3.75 Å and none of the Ti2–Ti2 pairs at 10.80 Å)", "energy_meV_per_magnetic_atom": -7.5}, {"order": "spins opposed in none of the Ti1–Ti1 pairs at 2.90 Å, all of the Ti1–Ti2 pairs at 3.75 Å and all of the Ti2–Ti2 pairs at 10.80 Å", "energy_meV_per_magnetic_atom": -7.1}, {"order": "spins opposed in none of the Ti1–Ti1 pairs at 2.90 Å, half of the Ti1–Ti2 pairs at 3.75 Å and all of the Ti2–Ti2 pairs at 10.80 Å", "energy_meV_per_magnetic_atom": -3.7}, {"order": "parallel spins", "energy_meV_per_magnetic_atom": 0}]}, "ground_state": {"method": "r²SCAN", "program": "dft", "energy_above_hull_meV_per_atom": 39}, "notes_on_the_results": {"notes": ["By their coarse meshes of k-points, the list's energies can be several meV off.", "The magnetic order is undecided, since the lowest states are too close to rank with confidence. One of them has opposed spins and no net moment, and the values are for another. Spins are parallel out to 2.90 Å, and opposed in all of the Ti1–Ti2 pairs at 3.75 Å and in none of the Ti1–Ti1 pairs at 4.11 Å.", "This is the lowest state found from 15 collinear starts. The list's distances and energies, per magnetic atom, are from rougher runs with fewer k-points, on the structure relaxed from parallel spins. With the full k-points, and relaxed only where that promised a gain, this state lies 6.7 meV per magnetic atom below parallel spins. Relaxing this order promised next to no gain, so its structure is the one to which the parallel start relaxed. The list leaves out further states, from +1.1 up. The atoms that count as magnetic here are 3/5 of the Ti."]}}